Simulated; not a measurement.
{"formula": "SiO2", "space_group": "Imma", "property": "relaxed structure and formation energy", "method": {"name": "r²SCAN", "program": "dft", "known_error": "On oxides and halides in our tests, it missed measured formation enthalpies by 0.07 eV per atom and volumes by 1% on average. Its competing phases and elements may have used any of our builds. Put on one zero, their energies agreed within 0.13 meV per atom in nine of ten, but about one magnetic run in fifty ended in another state."}, "notes": ["A learned potential took the relaxation's first steps, and DFT finished it. No distortion of lower symmetry was looked for, except any that an order of spins or orbitals brings, so the crystal may be unstable against one.", "The hull is built from a list of measured and predicted phases of these elements, in the same method. Most of those were relaxed by a learned potential and then loosely by DFT, which in a few left the potential's cell as it was.", "A label such as O1 counts that element's sites, in the structure's order.", "A crystal with this formula and space group has been made, but this one began from another, predicted structure, and needn't have the same arrangement of atoms.", "The formation energy is relative to diamond Si and O₂ molecules.", "The gap in r²SCAN is typically 20 to 30% too narrow, by our tests."], "structure": {"cell": {"a": 5.247, "b": 9.526, "c": 8.895}, "sites": [["Si", "8h", 0, 0.084, 0.1555], ["O", "4a", 0, 0, 0], ["O", "4e", 0, 0.25, 0.1207], ["O", "8g", 0.25, 0.0416, 0.25]], "relaxed_in": "r²SCAN", "before_relaxation": {"source": "a calculated one from the Materials Project", "space_group": "Imma", "cell": {"a": 5.247, "b": 9.554, "c": 8.883}, "sites": [["Si", "8h", 0, 0.0846, 0.1551], ["O", "4a", 0, 0, 0], ["O", "4e", 0, 0.25, 0.1193], ["O", "8g", 0.25, 0.0432, 0.25]]}}, "values": {"formation_energy_eV_per_atom": -3.0, "energy_above_hull_meV_per_atom": 21, "cohesive_energy_eV_per_atom": 6.45, "band_gap_eV": 6.18, "gap_is_direct": true, "least_direct_gap_eV": 6.18, "density_g_per_cm3": 1.8, "volume_Å3_per_atom": 18.52, "magnetic_order": "none", "dimensions_of_bonding": 3, "is_polar": false, "nearest_neighbours_Å": {"Si–O": 1.6}, "neighbours": {"Si": "4 O (1 at 1.60 and 3 at 1.61 Å) [SiO₄ tetrahedron]", "O1": "2 Si at 1.60 Å (180° apart)", "O2": "2 Si at 1.61 Å (158° apart)", "O3": "2 Si at 1.61 Å (151° apart)"}, "shortest_distances_of_other_pairs_Å": {"Si–Si": 3.12}, "lowest_mixture_of_other_formulas": [{"formula": "Si6O13", "space_group": "C2/m", "share_of_atoms": 0.745, "formation_energy_eV_per_atom": -2.693, "structure_is_from": "the Materials Project"}, {"formula": "Si5O8", "space_group": "P1", "share_of_atoms": 0.255, "formation_energy_eV_per_atom": -2.453, "structure_is_from": "the Materials Project"}], "energy_above_that_mixture_meV_per_atom": -369}, "measured": ["Measured on SiO2 (phase not stated): band gap 8.6 eV.", "Measured on SiO2 (hexagonal, P3121): band gap 8.9 eV (direct).", "Measured on SiO2 (amorphous, fused silica): band gap 9.0 eV (298 K).", "Measured on SiO2 (α-quartz, P3121): cohesive energy 6.41 eV per atom.", "Measured on SiO2 (phase not stated): cohesive energy 6.24 eV per atom (atomization enthalpy at 298 K, from measured heats, thermochemical cycle).", "Measured on SiO2 (phase not stated): density 2.65 g/cm³ (crystalline).", "Measured on SiO2 (hexagonal): density 2650 kg/m³ (298 K).", "Measured on SiO2 (amorphous, fused quartz glass): density 2.2 g/cm³ (293 K).", "Measured on SiO2 (α quartz, P3121): formation enthalpy -910 kJ/mol (298 K).", "Measured on SiO2 (α): formation enthalpy -910.86 kJ/mol (298 K).", "Measured on SiO2 (alpha quartz, P3121): formation enthalpy -910.7 kJ/mol (single crystal, 298.15 K).", "Measured on SiO2 (P42/mnm): optical gap 8.75 eV (single crystal, 290 K, optical absorption threshold).", "Measured on SiO2 (P3121): volume 12.56 Å³/atom (diffraction).", "Measured on SiO2 (P3221): volume 12.55 Å³/atom (diffraction).", "Measured on SiO2 (P3221): volume 12.54 Å³/atom (diffraction)."], "notes_on_the_results": {"notes": ["Through its 4 O, Si shares corners with 4 Si (Si–O–Si 151 to 180°).", "The crystal lies 21 meV per atom above another structure of this formula, a measured one (COD 9005017) in space group P3_221. That structure has a formation energy of −3.021 eV per atom and 12.6 Å³ per atom, and is listed with 9 atoms in its primitive cell. On its own mesh of k-points, that structure's gap is 6.6 eV in r²SCAN.", "No moments survive from a start with parallel spins.", "The band gap is direct, at Γ."]}, "run_times": {"relaxation_and_ground_state": ["The learned potential PET-MAD, first guess at the structure, which DFT may not use (12 atoms): 8 s on 4 vCPUs (Intel Xeon).", "r²SCAN single point, 2 runs (12 atoms): 10 s (45 k-points, spin-polarised) and 16 s (180 k-points) on 4 vCPUs (Intel Xeon).", "r²SCAN relaxation (12 atoms, 45 k-points, 5 steps): 14 s on 4 vCPUs (Intel Xeon).", "r²SCAN single point with band energies, 2 runs (12 atoms, 45 k-points): 8 s (bands at 4 k-points) and 18 s (bands at 51 k-points) on 4 vCPUs (Intel Xeon).", "Together these used 4.9 vCPU-minutes."]}}